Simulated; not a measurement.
{"formula": "NdCd", "space_group": "Pm-3m", "property": "phonon-limited electrical resistivity", "method": {"name": "An attempt at harmonic phonons and their coupling to the electrons by linear response in r²SCAN, without spin–orbit coupling, and then at the Boltzmann equation, whose result our own script scales to the converged plasma energy", "program": "our DFT code", "known_error": "In our tests, several metals that have been made had an imaginary phonon in PBEsol, and of the 48 that didn't, three had one in r²SCAN."}, "notes": ["The remaining notes are on the crystal's structure and ground state.", "Nd is calculated as trivalent, with its 4f electrons held in the core, so their moment and levels are left out. Its PAW file is pslibrary's, regenerated with an added f projector that was set by agreement with VASP."], "caution": "Some of these results are doubtful; see the notes after them.", "values": {"resistivity_300K_microohm_cm": null}, "structure": {"cell": {"a": 3.841}, "sites": [["Nd", "1a", 0, 0, 0], ["Cd", "1b", 0.5, 0.5, 0.5]], "relaxed_in": "r²SCAN", "starting_structure": "a calculated one from the Materials Project"}, "ground_state": {"method": "r²SCAN", "program": "our DFT code", "energy_above_hull_meV_per_atom": 0, "magnetic_order_without_4f_moments": "ferromagnetic"}, "notes_on_the_results": {"notes": ["No value is given. The ground state has moments, which a run in PBEsol didn't keep, and this calculation is of the crystal without them.", "Its phonons are real at the calculated wavevectors but come out imaginary between them, as they do in a crystal that is nearly unstable, or on a mesh that is too coarse. One such is 0.3i meV, which may be a real instability or the interpolation's fault. There were 4 runs, in which the phonons' mesh, the k-points and the Fermi surface's mesh stood for supercells of the following widths. At 16, 49 and 120 Å, some phonons came out imaginary between the calculated wavevectors, and λ was 0.95. At 19, 38 and 138 Å, some phonons came out imaginary between the calculated wavevectors, and λ was 0.94. At 22, 43 and 141 Å, some phonons came out imaginary between the calculated wavevectors, and λ was 1.02. At 27, 53 and 133 Å, some phonons came out imaginary between the calculated wavevectors. No larger mesh was tried, by our limits on a calculation's memory and time. The last run that gave numbers is the one at 22, 43 and 141 Å. The run's numbers follow all the same. They may be far off.", "Our DFT code relaxed the crystal again in r²SCAN, where its volume is 0.1% larger. Linear response gave its harmonic phonons and their coupling to the electrons, on a mesh that stands for a supercell 22 Å wide. The electrons' smearing of 0.4 eV, with which the phonons were calculated, can hide a weak charge-density wave. For the sums over the Fermi surface, the phonons and their coupling were interpolated onto a much denser mesh.", "By the Boltzmann equation, phonons give a perfect crystal 109 μΩ cm at 300 K.", "Carriers, in r²SCAN: a plasma energy of 3.54 eV, 1.66 states per eV per atom at the Fermi level, and a root mean square speed of 0.29 × 10⁶ m/s. The density of states is averaged over much less than 0.1 eV, and a mean over that range differs from it.", "Scattering: λ = 1.02, and λ_tr = 1.30 with each collision counted by how much it turns the current. Half of λ_tr comes from phonons under 6.8 meV. The lifetime, by Drude's formula, is 3.56 fs.", "In μΩ cm, the resistivity is 1207 λ_tr over the square of the plasma energy in eV, times 0.99 for how fully 300 K excites the phonons, and times 0.88 for the rest: the current favours the states that scatter least, and the bands change within kT of the Fermi level. With only the temperature and the phonons' excitation changed, as in Ziman's formula, it rises by 0.340% per K at 300 K, and falls to 24.7 μΩ cm at 77 K, where that formula errs high. Half of the resistivity at 77 K comes from phonons under 5.9 meV.", "The mean free path, weighted by the current, is 1.67 nm. That is so short that a real crystal's resistivity would begin to saturate, below this value. A square wire 8 nm wide along an edge of the cubic cell would have 127 μΩ cm, if its walls scatter every electron diffusely. Wires in other directions may differ: in our two tests on cubic metals, they gave up to 7% more in NiAl, and about twice as much in ReO₃.", "By Drude's formula, the resistivity is scaled from the plasma energy on the Fermi surface's mesh to the converged one. The mean free path isn't scaled, and its change with the mesh isn't given. With an eighth of the points on the mesh for the Fermi surface, the resistivity comes out 1% lower, and the wire's differs by 1%. The full mesh's density of states is within 3% of the converged one. These numbers are from the run at 22, 43 and 141 Å. The usual correction of the interpolated phonons, from a finer mesh of k-points, couldn't be had, so they are interpolated plainly, which can put λ a fifth or more off.", "The Fermi level lies on a narrow peak, where the density of states is 37% above its mean over about 0.2 eV either way. The smeared phonons don't feel that peak, and scattering would wash it out, so λ may be too high. The 4f moments of Nd, which would scatter the carriers too, are left out.", "The remaining notes are on the crystal's structure and ground state.", "DFT often gives a metal weak moments, outside its 4f shells, that the real one lacks, so this one's may not be real. In the real crystal, ordered 4f spins can induce such weak moments, and set their order."]}, "run_times": {"this_property": ["Our DFT code, r²SCAN single point (2 atoms, 256 k-points): 10 s on 4 vCPUs (Intel Xeon).", "Our DFT code, r²SCAN relaxation, 2 runs (2 atoms): 15 s (1,458 k-points, 4 steps) and 16 s (3,456 k-points, 2 steps) on 4 vCPUs (Intel Xeon).", "Our DFT code, r²SCAN DFPT electron–phonon coupling with its ground state, Boltzmann resistivity and Eliashberg equations, 3 runs (2 atoms): from 2.9 min (10×10×10 k-mesh, 5×5×5 q-mesh, 36×36×36 fine k- and q-mesh) to 4.4 min (1,458 k-points, 54-point q-mesh, 21,296-point fine k- and q-mesh) on 16 vCPUs (Intel Xeon), summing to 11 min.", "Our DFT code, r²SCAN DFPT electron–phonon coupling with its ground state, Boltzmann resistivity and Eliashberg equations, completed despite an imaginary phonon (2 atoms, 2,048 k-points, 256-point q-mesh, 32,000-point fine k- and q-mesh): 4.2 min on 60 vCPUs (Intel Xeon).", "Together these used 7.3 vCPU-hours."]}}